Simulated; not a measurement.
{"formula": "SrNi(CN)4·5H2O", "space_group": "C2/m", "property": "refractive index and optical absorption", "method": {"name": "r²SCAN+rVV10 by independent particles, moved to HSE06's gap, without excitons, local fields, phonons or spin–orbit coupling", "program": "dft"}, "notes": ["Local fields would lower the index and the absorption most for light polarised perpendicular to its layers. In our tests on four layered semiconductors, that index less the one within the layers was 0.2 to 0.6 too high, so a large birefringence may be half the real one, and a small one many times too small or of the wrong sign.", "The onsets share the error of HSE06's gap. In our tests on eight compounds of Cr, Fe, Co or Ni without moments, HSE06's gap was always wider than the measured one, by 0.5 to 2.3 eV, about as much as it lay above plain r²SCAN's.", "Coordinates of k are in the reciprocal axes of the conventional cell.", "The remaining notes are on the crystal's structure and ground state.", "The gap in r²SCAN+rVV10 is typically 20 to 30% too narrow, by our tests."], "caution": "Some of these results are doubtful; see the notes after them.", "structure": {"cell": {"a": 10.313, "b": 15.148, "c": 6.834, "beta": 97.14}, "sites": [["Sr", "4g", 0, 0.3716, 0], ["Ni", "2a", 0, 0, 0], ["Ni", "2c", 0, 0, 0.5], ["C", "4g", 0, 0.1208, 0], ["C", "4h", 0, 0.121, 0.5], ["C", "4i", 0.173, 0, 0.4742], ["C", "4i", 0.1732, 0, 0.9655], ["O", "4i", 0.4934, 0, 0.2514], ["O", "8j", 0.1534, 0.3193, 0.3156], ["O", "8j", 0.188, 0.3232, 0.8021], ["N", "4g", 0, 0.1975, 0], ["N", "4h", 0, 0.1978, 0.5], ["N", "4i", 0.2845, 0, 0.9508], ["N", "4i", 0.2849, 0, 0.4653], ["H", "4i", 0.4165, 0, 0.3229], ["H", "4i", 0.4297, 0, 0.6496], ["H", "8j", 0.1024, 0.2789, 0.3889], ["H", "8j", 0.1902, 0.3619, 0.4124], ["H", "8j", 0.2157, 0.2641, 0.7694], ["H", "8j", 0.2693, 0.3534, 0.8428]], "relaxed_in": "r²SCAN+rVV10", "starting_structure": "a measured one from the Crystallography Open Database"}, "values": {"refractive_index_at_long_wavelengths": 1.64, "electronic_permittivity": 2.7, "refractive_index_at_589_nm": 1.67, "refractive_index_at_589_nm_by_polarisation": {"nearly perpendicular to the ab plane": 1.57, "along b": 1.72, "at 6° from a": 1.73}, "birefringence_at_long_wavelengths": 0.167, "birefringence_at_589_nm": 0.16, "abbe_number": 28, "onset_of_direct_absorption_at_1_per_μm_eV": 3.77, "onset_above_band_gap_eV": 0.0, "onset_of_direct_absorption_at_10_per_μm_eV": 3.82, "direct_absorption_at_589_nm_per_μm": 0, "efficiency_of_an_ideal_solar_cell_0.5_μm_thick_by_direct_absorption_percent": 0.3}, "ground_state": {"method": "r²SCAN+rVV10", "program": "dft", "energy_above_hull_meV_per_atom": 178, "magnetic_order": "none"}, "notes_on_the_results": {"notes": ["The shift to HSE06's gap, of 1.65 eV, is probably set by d or f levels. It would then be false for the other transitions, and this spectrum far from the real one.", "Every transition is moved up by 1.65 eV, which makes the least direct gap 3.77 eV, as in HSE06. That is also its band gap.", "The transition across r²SCAN+rVV10's least direct gap, at the zone-boundary point k = (0, 1, 0), is weak: its Kane energy 2|p|²/m is 0.70 eV, as a mean over polarisations. No transition at that point up to 3.0 eV higher has a mean Kane energy of 1 eV. But absorption is strong just above that gap, so the transition across the least direct gap doesn't describe the edge.", "Some polarisation reaches 1 per μm at 3.77 eV, and at 4.84 eV all of them do, a spread of 1.06 eV. The first polarisation lies perpendicular to the ab plane and the last along b, 90° apart.", "Up to 11 eV, the mean ε₂, smoothed, has 5 peaks, of which the lowest in energy and the most prominent are 0.95 at 3.9 eV, 2.6 at 7.8 eV, 4.9 at 8.9 eV and 3.0 at 10.0 eV.", "If this gap lies between the filled and the empty d levels of Ni, HSE06 may overstate it, since in pyrite it sets such levels over 1 eV farther apart than GW does (Zhang and Jiang, 2021, Front. Chem. 9, 747972). The onsets would then be too high, and the index too low.", "The remaining notes are on the crystal's structure and ground state.", "Its volume ends 5% smaller than in the measured structure from which it began. The calculation leaves out thermal and zero-point expansion."], "on_the_method": {"known_error": "In our test on pyrite, in which so large a shift was set by d levels, this method put the edge of absorption over 1 eV too high."}}, "run_times": {"this_property": ["HSE06 single point with band energies (50 atoms, 24 k-points, bands at 1 k-point): 37 s on 32 vCPUs (AMD EPYC).", "r²SCAN+rVV10 single point with independent-particle optics, 2 runs (50 atoms, 36 k-points): 32 s (1 k-point for the optics, 86 empty bands) and 8.9 min (145 empty bands) on 16 vCPUs (AMD EPYC).", "Together these used 2.8 vCPU-hours."]}}